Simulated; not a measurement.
{"formula": "YBi3Cr4O12", "space_group": "Pm", "property": "altermagnetism and spin splitting", "method": {"name": "r²SCAN+U (U = 1 eV on Cr)", "program": "dft", "known_error": "Its classing of a given order agreed with a second analysis for all 137 antiferromagnets in our tests, and r²SCAN overstated the largest splitting by 40% in the one metal that we set against photoemission (Yang et al., arXiv:2405.12575)."}, "notes": ["The remaining notes are on the crystal's structure and ground state.", "In our tests on oxides, the gap in r²SCAN with a U missed measured ones by 0.5 eV on average, and was about as often too wide as too narrow.", "With spin–orbit coupling a gap in r²SCAN+U is usually too narrow, so it needn't be nearer the real one than the gap without.", "r²SCAN+U can choose the wrong magnetic order, or give one to a crystal that really has none."], "structure": {"cell": {"a": 5.367, "b": 7.697, "c": 5.566, "beta": 90.03}, "sites": [["Y", "1a", -0.0003, 0, 0.0013], ["Bi", "1a", 0.4752, 0, 0.5101], ["Bi", "1b", 0.4964, 0.5, 0.6098], ["Bi", "1b", 0.9783, 0.5, 0.1077], ["Cr", "2c", 0.4846, 0.2467, 0.063], ["Cr", "2c", 0.9847, 0.2476, 0.5616], ["O", "1a", 0.5868, 0, 0.0862], ["O", "1a", 0.8948, 0, 0.5967], ["O", "1b", 0.076, 0.5, 0.538], ["O", "1b", 0.3952, 0.5, 0.0406], ["O", "2c", 0.1788, 0.1987, 0.2603], ["O", "2c", 0.2771, 0.1983, 0.7732], ["O", "2c", 0.6796, 0.292, 0.3636], ["O", "2c", 0.7885, 0.2893, 0.8621]], "relaxed_in": "r²SCAN+U (U = 1 eV on Cr)", "starting_structure": "a guess, made by putting other elements into another crystal's structure, and relaxing or resizing it with learned potentials"}, "values": {"is_altermagnet": true, "largest_spin_moment_within_a_sphere_μB": 2.4, "wave_type": "d", "mean_splitting_in_the_top_1_eV_of_filled_states_eV": 0.034, "mean_splitting_in_the_bottom_1_eV_of_empty_states_eV": 0.019, "largest_splitting_in_those_filled_states_eV": 0.182, "is_clearly_below_other_sorts_of_order": true, "best_other_order_less_best_altermagnet_meV_per_magnetic_atom": 2.4}, "ground_state": {"method": "r²SCAN+U", "program": "dft", "energy_above_hull_meV_per_atom": 19, "magnetic_order": "antiferromagnetic"}, "notes_on_the_results": {"notes": ["In the calculated order, spins are opposed in all of the Cr1–Cr1 pairs at 3.80 Å and in all of the Cr2–Cr2 pairs at 3.81 Å. An element's sites are numbered as they come in the structure. The real crystal's pattern can be another.", "It is an altermagnet, of d-wave type. No translation or inversion takes one spin's atoms to the other's, but a mirror does. So the two spins' bands are split, with a sign that changes across two surfaces through Γ. Of the orders that were searched, the best that isn't an altermagnet lies 2.4 meV per Cr higher. That compares the best order of each sort on the structure and k-points of the search's rougher runs, and so leaves out what each gains by relaxing. An order that alternates from cell to cell is no altermagnet. For each of the 7 distinct ways to double the cell, the one that is most like this order was also run, with no atom moved from this order's own relaxed structure. The lowest of those, which alternates across the (010) planes, lies 4 meV per Cr higher. The energy that is given for the best other order counts the lowest of the doubled cells too.", "The splittings leave out spin–orbit coupling, and are between each band and the same band of the other spin at its k-point. A mean splitting is over a mesh of 1,009 k-points that is skewed to keep off the planes where symmetry allows no splitting. The largest splitting found in the top 1 eV of the filled states is 0.18 eV, between −0.95 and −0.77 eV from the valence top, at a point near k = (0.32, 0.22, −0.35). Bands are paired in order of energy, which understates a splitting where they cross. Here k is in the reciprocal axes of the conventional cell."]}, "run_times": {"this_property": ["r²SCAN+U single point with band energies, 2 runs (20 atoms, 180 k-points, bands at 252 k-points, spin-polarised): 96 s to 1.8 min each on 16 vCPUs (AMD EPYC).", "r²SCAN+U single point, 8 runs (spin-polarised): from 32 s (20 atoms, 96 k-points) to 93 s (40 atoms, 48 k-points) on 16 vCPUs, summing to 7.4 min.", "Together these used 2.9 vCPU-hours."]}}